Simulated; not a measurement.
{"formula": "FeCo", "space_group": "Fd-3m", "property": "magnetic ground state among collinear orders", "method": {"name": "r²SCAN", "program": "dft", "known_error": "On metals of V to Ni other than oxides and halides in our tests, it told rightly whether a magnet has a net moment or is an antiferromagnet in 82 of 96, made strong magnets' net moments 14% too large on average, and gave moments to 13 of 22 that have no magnetic order. Its competing phases and elements may have used one too. Put on one zero, their energies agreed within 0.13 meV per atom in nine of ten, but about one magnetic run in fifty ended in another state."}, "notes": ["The moments are spins alone, and a site's is that within a sphere whose radius is about 0.4 of its atom's shortest bond.", "Moments that are too large can reverse the polarisation's sign, as they do in iron.", "r²SCAN puts the magnetic metals Cr, Fe and Co too low in energy beside many of their compounds, so one that has been made can seem unstable, most of all where that element is among its competing phases.", "In our tests r²SCAN made most magnetic metals' net moments too large, a few by over half. A weak moment can be several times too large, and even a large one may not be real."], "caution": "Some of these results are doubtful; see the notes after them.", "values": {"magnetic_order": "ferromagnetic", "kind_of_order_is_decided_in_this_method": true, "net_moment_μB_per_formula_unit": 4.68, "magnetisation_T": 2.4, "site_moments_μB": {"Fe": 2.86, "Co": 2.07}, "spin_polarisation_at_fermi_level_percent": -59, "list_of_orders": [{"order": "parallel spins", "energy_meV_per_magnetic_atom": 0}, {"order": "spins opposed in 1/4 of the Fe–Fe pairs at 2.45 Å, 1/4 of the Co–Fe pairs at 2.45 Å and 1/4 of the Co–Co pairs at 2.45 Å", "energy_meV_per_magnetic_atom": 238}, {"order": "spins opposed in 3/4 of the Fe–Fe pairs at 2.45 Å, 1/4 of the Co–Fe pairs at 2.45 Å and 1/4 of the Co–Co pairs at 2.45 Å", "energy_meV_per_magnetic_atom": 289}, {"order": "spins opposed in all of the Fe–Fe pairs at 2.45 Å, none of the Co–Fe pairs at 2.45 Å and all of the Co–Co pairs at 2.45 Å", "energy_meV_per_magnetic_atom": 329}, {"order": "Co opposed to Fe (spins opposed in none of the Fe–Fe pairs at 2.45 Å, all of the Co–Fe pairs at 2.45 Å and none of the Co–Co pairs at 2.45 Å)", "energy_meV_per_magnetic_atom": 461}]}, "measured": ["Measured on Fe0.5Co0.5 (alloy): ordered moment 2.9 μB (for Fe, neutron diffraction).", "Measured on FeCo (ordered CsCl type, Pm-3m): ordered moment 1.8 μB (for Co, approximate).", "Measured on Fe0.5Co0.5 (B2, Pm-3m): ordered moment 3 μB (for Fe, ordered alloy, approximate value, polarised neutron diffraction).", "Measured on FeCo (phase not stated): ordered moment 1.8 μB (for Co, average Co moment, constant over bcc Fe-Co range, polarized neutron diffraction).", "Measured on FeCo (Pm-3m): ordered moment 2.8 μB (for Fe, ordered alloy, approximate, neutron diffraction and magnetization).", "Measured on FeCo (phase not stated): saturation magnetisation 2.45 T (Permendur, nominal 50% Co).", "Measured on CoFe (phase not stated): saturation magnetisation 2.45 T (nominal 50% Co binary alloy).", "Measured on FeCo (phase not stated): saturation magnetisation 2.4 T (approximate value, 50% Co).", "Measured on FeCo (Pm-3m): saturation moment per atom 2.4 μB (nearly complete atomic order).", "Measured on FeCo (ordered CsCl type, Pm-3m): saturation moment per atom 2.5 μB (298 K, atomically ordered, approximate value)."], "structure": {"origin_choice": 2, "cell": {"a": 5.663}, "sites": [["Fe", "8a", 0.125, 0.125, 0.125], ["Co", "8b", 0.375, 0.375, 0.375]], "relaxed_in": "r²SCAN", "starting_structure": "an ordered model of a disordered alloy, made by putting other elements into a structure from the Materials Project or the Crystallography Open Database and relaxing it with the learned potential PET-OMat"}, "ground_state": {"method": "r²SCAN", "program": "dft", "energy_above_hull_meV_per_atom": 120}, "notes_on_the_results": {"notes": ["By their coarse meshes of k-points, the list's energies can be several meV off.", "The polarisation is averaged over about 0.1 eV, and is negative since it favours the minority spin.", "The crystal lies 120 meV per atom above another structure of this formula, a measured one (COD 9004229) in space group Pm-3m.", "This is the lowest state found from 14 collinear starts. The list's distances and energies, per Fe or Co atom, are from rougher runs with fewer k-points, on the structure relaxed from parallel spins. With the two compared states relaxed and with the full k-points, the best other state of short period lies 269 meV per Fe or Co atom higher. An order that turns over less often, as with two layers up and two down, lies closer to parallel spins, at +221 meV per Fe or Co atom with the full k-points, but isn't counted as the best other state. The list leaves out further states, from +307 up."]}}